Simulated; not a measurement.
{"formula": "Pb4ScSb3O13", "space_group": "R3m", "property": "relaxed structure and formation energy", "method": {"name": "r²SCAN", "program": "dft", "known_error": "On oxides and halides in our tests, it missed measured formation enthalpies by 0.07 eV per atom and volumes by 1% on average. Its competing phases and elements may have used any of our builds. Put on one zero, their energies agreed within 0.13 meV per atom in nine of ten, but about one magnetic run in fifty ended in another state."}, "notes": ["A learned potential took the relaxation's first steps, and DFT finished it. No distortion of lower symmetry was looked for, except any that an order of spins or orbitals brings, so the crystal may be unstable against one.", "The values with spin–orbit coupling rest on a further run, with no atom moved. All the others leave it out. In our tests on four compounds of Pb, formation energies lay 0.12 eV per atom below measured enthalpies on average without the coupling, and 0.03 below with it.", "The hull is built from a list of measured and predicted phases of these elements, in the same method. Most of those were relaxed by a learned potential and then loosely by DFT, which in a few left the potential's cell as it was.", "In our tests the cohesive energies of 22 transition metals missed by 0.4 eV per atom on average, and a compound carries its elements' errors in proportion.", "Without spin–orbit coupling, which lowers free atoms of Tl, Pb, Bi and Po, the cohesive energy is too high.", "A label such as Pb1 counts that element's sites, in the structure's order.", "The formation energy is relative to fcc Pb, hcp Sc (ferromagnetic in r²SCAN, unlike the real metal; the moments lower that metal by about 40 meV per Sc atom), rhombohedral Sb and O₂ molecules.", "Our list of phases has no other structure of this formula, so none was compared.", "The relaxed crystal is itself among the listed phases, one from the Materials Project.", "The gap in r²SCAN is typically 20 to 30% too narrow, by our tests.", "With spin–orbit coupling a gap in r²SCAN is usually too narrow, so it needn't be nearer the real one than the gap without."], "structure": {"cell": {"a": 7.489, "c": 18.316}, "sites": [["Pb", "3a", 0, 0, 0], ["Pb", "9b", 0.166, 0.834, 0.8361], ["Sc", "3a", 0, 0, 0.5021], ["Sb", "9b", 0.1662, 0.8338, 0.336], ["O", "3a", 0, 0, 0.1246], ["O", "9b", 0.1317, 0.8683, 0.6902], ["O", "9b", 0.1353, 0.8647, 0.4398], ["O", "9b", 0.1951, 0.8049, 0.2313], ["O", "9b", 0.2026, 0.7974, 0.9828]], "relaxed_in": "r²SCAN", "before_relaxation": {"source": "a calculated one from the Materials Project", "space_group": "R3m", "cell": {"a": 7.579, "c": 18.561}, "sites": [["Pb", "3a", 0, 0, 0], ["Pb", "9b", 0.1657, 0.8343, 0.8345], ["Sc", "3a", 0, 0, 0.5002], ["Sb", "9b", 0.1663, 0.8337, 0.3339], ["O", "3a", 0, 0, 0.1247], ["O", "9b", 0.1325, 0.8675, 0.69], ["O", "9b", 0.1348, 0.8652, 0.4379], ["O", "9b", 0.1966, 0.8034, 0.2297], ["O", "9b", 0.2021, 0.7979, 0.9788]]}}, "values": {"formation_energy_eV_per_atom": -1.811, "energy_above_hull_meV_per_atom": 0, "cohesive_energy_eV_per_atom": 4.66, "band_gap_eV": 1.82, "gap_is_direct": false, "least_direct_gap_eV": 2.49, "density_g_per_cm3": 8.1, "volume_Å3_per_atom": 14.12, "magnetic_order": "none", "formation_energy_with_spin_orbit_eV_per_atom": -1.746, "band_gap_with_spin_orbit_eV": 1.7, "least_direct_gap_with_spin_orbit_eV": 2.36, "dimensions_of_bonding": 3, "is_polar": true, "nearest_neighbours_Å": {"Sb–O": 1.94, "Sc–O": 2.09, "Pb–O": 2.28}, "neighbours": {"Pb1 and Pb2": "7 O (1 at 2.28 to 2.32 and 6 at 2.63 to 2.73 Å)", "Sc": "6 O (3 at 2.09 and 3 at 2.13 Å) [ScO₆ octahedron, angles 87 to 94°]", "Sb": "6 O at 1.94 to 2.02 Å [SbO₆ octahedron, angles 85 to 95°]", "O1": "4 Pb (1 at 2.28 and 3 at 2.32 Å)", "O2 and O5": "2 Sb at 2.00 to 2.02 Å (137 to 138° apart) and 2 Pb at 2.65 to 2.73 Å", "O3 and O4": "1 Sb at 1.94 to 1.96 Å, 1 Sc at 2.09 to 2.13 Å (Sb–O–Sc 134 to 135°) and 2 Pb at 2.63 to 2.65 Å"}, "shortest_distances_of_other_pairs_Å": {"Pb–Pb": 3.69, "Sc–Sb": 3.73, "Sb–Sb": 3.73, "Pb–Sb": 3.74, "Pb–Sc": 3.74}, "lowest_mixture_of_other_formulas": [{"formula": "Pb14Sb10O39", "space_group": "Amm2", "share_of_atoms": 0.778, "formation_energy_eV_per_atom": -1.483, "structure_is_by_analogy": true}, {"formula": "Sc11Sb3O24", "space_group": "P1", "share_of_atoms": 0.134, "formation_energy_eV_per_atom": -3.249, "structure_is_by_analogy": true}, {"formula": "Pb2ScSbO6", "space_group": "Imm2", "share_of_atoms": 0.088, "formation_energy_eV_per_atom": -2.054, "structure_is_from": "the Materials Project"}], "energy_above_that_mixture_meV_per_atom": -41}, "notes_on_the_results": {"notes": ["Through its 7 O, Pb1 shares edges with 3 Pb and 6 Sb, and corners with 3 Pb. Through its 7 O, Pb2 shares edges with 3 Pb, 2 Sc and 4 Sb, and corners with 3 Pb. Through its 6 O, Sc shares edges with 6 Pb, and corners with 6 Sb. Through its 6 O, Sb shares edges with 6 Pb, and corners with 2 Sc and 4 Sb (Sb–O–Sb 137 to 138°).", "No moments survive from a start with parallel spins.", "The band gap is indirect, from the zone-boundary point k = (0, 0.5, 1) to Γ. The least direct gap lies at Γ. Here k is in the reciprocal axes of the conventional cell."]}, "run_times": {"relaxation_and_ground_state": ["The learned potential PET-MAD, first guess at the structure, which DFT may not use (21 atoms): 13 s on 4 vCPUs (Intel Xeon).", "r²SCAN single point, 2 runs (21 atoms, 3×3×3 k-mesh): 10 s and 22 s (spin-polarised) on 4 vCPUs (AMD EPYC).", "r²SCAN relaxation (21 atoms, 3×3×3 k-mesh, 6 steps): 24 s on 4 vCPUs (AMD EPYC).", "r²SCAN relaxation (21 atoms, 5×5×5 k-mesh, 2 steps): 10 s on 16 vCPUs (AMD EPYC).", "r²SCAN single point with band energies, 2 runs (21 atoms, 3×3×3 k-mesh): 13 s (bands at 8 k-points) and 22 s (bands at 33 k-points) on 4 vCPUs (AMD EPYC).", "r²SCAN+SOC single point with band energies, 2 runs (21 atoms, 3×3×3 k-mesh): 17 s (bands at 9 k-points) and 17 s (with a search for the band edges over many further k-points) on 16 vCPUs (AMD EPYC).", "Together these used 19 vCPU-minutes."]}}